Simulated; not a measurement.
{"material": "amorphous B₀.₆Sm₀.₄O₁.₅ on monolayer WSe₂", "family": "amorphous insulators on monolayer channels", "design": {"channel": "WSe2", "host": "B", "guest": "Sm", "share": 0.4, "nitrogen": 0}, "what": "one periodic stack of amorphous B₀.₆Sm₀.₄O₁.₅ and monolayer WSe₂, with two interfaces", "formula": "Sm22W12B32H8O85Se24", "method": "A stack is periodic, with one perfect trigonal prismatic sheet of 12 formula units between the two faces of a film of the insulator. The film was melted and quenched alone by the learned potential PET-MAD, with every mass set to 25 u, and four hydrogens on each face, which extra anions balance (two H₂O in an oxide). Restraints kept it within 21 Å, the anions apart, and each hydrogen on an anion near its face. That potential, with D3's dispersion, laid the sheet on the film and set the stack's height. Then r²SCAN+rVV10 relaxed its atoms for up to about eight steps at Γ, and r²SCAN at one other k-point lined up the sheet and the film's middle by the potentials at their atoms. The insulator's edges are medians over 6 cells of the glass alone, which PET-MAD quenched and r²SCAN relaxed. They are from PBE0 with 1/ε∞ of exact exchange, in one snapshot of PET-MAD's zero-point and 300 K vibrations. The sheet is cut from the 2H crystal, as r²SCAN+rVV10 relaxes that. Its edges are the free sheet's in HSE06, each moved as spin–orbit coupling moves r²SCAN's. The code is our DFT code, but for the crystal, the spin–orbit shifts and the glass's ε∞, which are VASP's.", "check_against_measurements": {"summary": "This method failed its check, against 20 barriers for holes by photoemission on MoS₂ and WS₂ of one or more layers. A change of insulator was 1.31 eV off (root mean square), where 0.5 was allowed and predicting no change gives 1.28. The values were 1.0 eV off, and the worst, one each of TiO₂ and ZnO, 2.5 eV. Three changes of channel on silica were 0.95 eV off, against 0.57. Six conduction edges by internal photoemission were from 0.4 eV too low to 1.4 eV too high. These figures are from before hydrogen was tethered to the anions in the melt. The channel's gap, which the barrier for electrons subtracts, is unchecked, as are the density, the permittivity and the bonds.", "properties": {}}, "known_limit": "Where our DFT code holds a lanthanide's 4f shell in the core, it uses pslibrary's PAW files with an added f projector. That projector was set by agreement with VASP, so a repeat in VASP isn't wholly independent.", "caveats": ["The barriers rest on the dipoles of the film's faces, which the potential and the assumed amount of hydrogen set, and the standard errors leave that out. The potential feels no long-range field, and nothing keeps a film unpolarised. So a stack's barriers are for the film's middle, between faces whose own can differ by 2 eV. An insulator that is grown on a sheet may meet it quite differently, and its screening of the sheet's gap isn't included.", "A stack has a gap if r²SCAN gives it over 0.3 eV at its one k-point. The others are averaged in, and the mean is unsound if they are the majority.", "The learned potential treated Sm as Y. DFT has Sm with its 4f shell in the core, so the edges leave out any 4f levels.", "By our own rule, a cell is partly crystallised if its cations' strongest Bragg peak is over half a perfect crystal's. Glassy ones have 0.15 to 0.4 of it, and some lie between.", "The hybrid's gaps of these glasses can miss those of real films by about 2 eV either way. Silica's is 9.9 eV against a measured 8.9 (Afanas'ev and Stesmans, 2000).", "The quick quench leaves defects in some films, such as molecules of water, or silicon with under four anions."], "this_stack": {"electron_barrier_ev": 2.571, "hole_barrier_ev": 2.909, "r2scan_gap_at_one_k_point_ev": 2.288}, "mean_of_all_stacks": {"electron_barrier_ev": 2.225, "hole_barrier_ev": 3.255, "percent_with_a_gap": 100.0}, "partly_crystallised": false, "strongest_bragg_peak_of_the_cations": 0.206, "closest_pair_across_without_hydrogen": {"atoms": "Se–O", "angstrom": 2.99}, "hydrogens_on_no_anion": 0, "oxygens_with_two_or_more_hydrogens": 1, "quench_ps": 15.3, "structure_from_learned_potential": {"lattice_angstrom": [[11.424, 0.0, 0.0], [-5.712, 9.894, 0.0], [0.0, 0.0, 26.485]], "sites_fractional": [["W", 0.1705, 0.6666, 0.0658], ["Se", 0.8364, 0.3336, 0.0027], ["Se", 0.8368, 0.3312, 0.1285], ["W", 0.3367, 0.9987, 0.0653], ["Se", 0.0032, 0.666, 0.0035], ["Se", 0.0045, 0.6671, 0.129], ["W", 0.1703, 0.1657, 0.0648], ["Se", 0.8366, 0.8306, 0.0022], ["Se", 0.8371, 0.8338, 0.1283], ["W", 0.3374, 0.4998, 0.0655], ["Se", 0.0038, 0.1663, 0.0021], ["Se", 0.0019, 0.1654, 0.1266], ["W", 0.5033, 0.8323, 0.0652], ["Se", 0.1715, 0.5009, 0.003], ["Se", 0.1699, 0.4988, 0.1282], ["W", 0.5037, 0.3319, 0.0661], ["Se", 0.1701, 0.9986, 0.0023], ["Se", 0.1704, 0.0001, 0.128], ["W", 0.671, 0.6661, 0.066], ["Se", 0.3385, 0.3333, 0.0028], ["Se", 0.3359, 0.3323, 0.128], ["W", 0.836, 0.998, 0.0645], ["Se", 0.5048, 0.6653, 0.003], ["Se", 0.5036, 0.6663, 0.1282], ["W", 0.6699, 0.1654, 0.0653], ["Se", 0.3364, 0.832, 0.0024], ["Se", 0.3374, 0.8328, 0.1283], ["W", 0.8379, 0.4994, 0.0665], ["Se", 0.5033, 0.1662, 0.0026], ["Se", 0.5034, 0.1647, 0.1284], ["W", 0.0036, 0.833, 0.0657], ["Se", 0.6715, 0.4986, 0.0047], ["Se", 0.6701, 0.4991, 0.1291], ["W", 0.0033, 0.3334, 0.065], ["Se", 0.6693, 0.9987, 0.002], ["Se", 0.6705, 0.9988, 0.1278], ["Sm", 0.0691, 0.0763, 0.7974], ["O", 0.2615, 0.0679, 0.5811], ["O", 0.8386, 0.4989, 0.2894], ["O", 0.2872, 0.2015, 0.3414], ["O", 0.4613, 0.6816, 0.6478], ["O", 0.4059, 0.3101, 0.4175], ["Sm", 0.9585, 0.1042, 0.6592], ["O", 0.1759, 0.9636, 0.3306], ["O", 0.676, 0.5396, 0.4154], ["B", 0.2635, 0.7925, 0.5693], ["O", 0.6335, 0.7238, 0.5539], ["O", 0.638, 0.0469, 0.5508], ["O", 0.5137, 0.4941, 0.7477], ["O", 0.5544, 0.4982, 0.9075], ["B", 0.2997, 0.2741, 0.3863], ["O", 0.1131, 0.2872, 0.7873], ["O", 0.1712, 0.1939, 0.6756], ["Sm", 0.4605, 0.9606, 0.502], ["O", 0.9035, 0.6752, 0.6415], ["Sm", 0.03, 0.3808, 0.3997], ["B", 0.0378, 0.9261, 0.3356], ["O", 0.1754, 0.466, 0.4662], ["B", 0.5353, 0.5944, 0.5451], ["B", 0.7862, 0.1739, 0.3269], ["B", 0.5796, 0.7585, 0.4415], ["O", 0.7943, 0.3702, 0.3956], ["B", 0.7369, 0.1494, 0.5796], ["B", 0.6583, 0.4954, 0.8802], ["O", 0.5729, 0.505, 0.5228], ["O", 0.2058, 0.3101, 0.3953], ["O", 0.5948, 0.6095, 0.3474], ["O", 0.8994, 0.0558, 0.5202], ["B", 0.2885, 0.0169, 0.84], ["Sm", 0.3388, 0.4101, 0.4771], ["O", 0.9447, 0.7959, 0.3307], ["B", 0.9066, 0.6175, 0.8828], ["Sm", 0.0767, 0.666, 0.477], ["O", 0.4152, 0.0866, 0.3464], ["Sm", 0.8712, 0.6091, 0.369], ["O", 0.2272, 0.8426, 0.5283], ["O", 0.9418, 0.5205, 0.8914], ["O", 0.4379, 0.7062, 0.806], ["O", 0.6491, 0.7481, 0.8486], ["O", 0.4793, 0.2119, 0.6175], ["O", 0.6974, 0.3482, 0.4769], ["B", 0.2792, 0.579, 0.3254], ["O", 0.9668, 0.9855, 0.5963], ["O", 0.2005, 0.057, 0.8507], ["B", 0.5271, 0.6792, 0.3334], ["Sm", 0.9379, 0.5042, 0.5996], ["O", 0.7103, 0.8217, 0.7644], ["O", 0.0675, 0.5962, 0.3857], ["Sm", 0.0459, 0.8337, 0.5871], ["O", 0.9256, 0.173, 0.4434], ["B", 0.0482, 0.5158, 0.87], ["O", 0.5955, 0.3534, 0.723], ["B", 0.4519, 0.4939, 0.8802], ["B", 0.6026, 0.4764, 0.719], ["O", 0.6885, 0.0686, 0.3524], ["B", 0.7726, 0.5775, 0.65], ["Sm", 0.6488, 0.2366, 0.6724], ["O", 0.4482, 0.8482, 0.7265], ["O", 0.1314, 0.2033, 0.2361], ["O", 0.1654, 0.4588, 0.3254], ["Sm", 0.4602, 0.2952, 0.7953], ["O", 0.4242, 0.0971, 0.8303], ["Sm", 0.6085, 0.8752, 0.6107], ["O", 0.5702, 0.0822, 0.7395], ["O", 0.2549, 0.7988, 0.4165], ["O", 0.8712, 0.38, 0.6774], ["O", 0.2506, 0.879, 0.8321], ["O", 0.1078, 0.5241, 0.5422], ["B", 0.8096, 0.3854, 0.4485], ["O", 0.6374, 0.415, 0.8413], ["B", 0.3159, 0.1449, 0.5349], ["O", 0.7994, 0.1142, 0.6154], ["O", 0.1743, 0.7287, 0.6076], ["O", 0.0678, 0.4074, 0.8857], ["B", 0.1976, 0.6987, 0.3821], ["O", 0.3722, 0.3934, 0.8477], ["B", 0.1319, 0.3578, 0.7431], ["B", 0.9919, 0.386, 0.6785], ["Sm", 0.4664, 0.9136, 0.3747], ["O", 0.5799, 0.8097, 0.3448], ["O", 0.0013, 0.0236, 0.3458], ["Sm", 0.603, 0.3352, 0.552], ["O", 0.5134, 0.6141, 0.4308], ["B", 0.2403, 0.1431, 0.6991], ["O", 0.542, 0.0029, 0.6555], ["O", 0.7833, 0.5926, 0.8983], ["O", 0.5079, 0.8208, 0.4487], ["O", 0.9365, 0.4365, 0.4663], ["B", 0.7939, 0.9006, 0.7247], ["Sm", 0.2813, 0.587, 0.6059], ["O", 0.9311, 0.6424, 0.5397], ["Sm", 0.8209, 0.995, 0.3889], ["O", 0.9575, 0.885, 0.5199], ["B", 0.7526, 0.8255, 0.8163], ["O", 0.2692, 0.2237, 0.5181], ["O", 0.52, 0.8518, 0.8741], ["O", 0.3873, 0.799, 0.5678], ["O", 0.4281, 0.6031, 0.8843], ["O", 0.0847, 0.4567, 0.6424], ["O", 0.9951, 0.7405, 0.8625], ["B", 0.5966, 0.5848, 0.3979], ["B", 0.0928, 0.4268, 0.5087], ["O", 0.2932, 0.075, 0.6705], ["O", 0.7566, 0.2792, 0.5794], ["O", 0.2847, 0.6981, 0.3444], ["O", 0.3963, 0.5406, 0.548], ["Sm", 0.5615, 0.2506, 0.4096], ["O", 0.9189, 0.2157, 0.3382], ["O", 0.1359, 0.5973, 0.8364], ["O", 0.0227, 0.291, 0.5223], ["Sm", 0.787, 0.6888, 0.4922], ["B", 0.5142, 0.7257, 0.8524], ["Sm", 0.4887, 0.6695, 0.7267], ["O", 0.7561, 0.2374, 0.2881], ["B", 0.9505, 0.1742, 0.4941], ["O", 0.0158, 0.3047, 0.7115], ["B", 0.5183, 0.9748, 0.7055], ["B", 0.9431, 0.9803, 0.5454], ["O", 0.7189, 0.8195, 0.4408], ["O", 0.7187, 0.4639, 0.6197], ["O", 0.9373, 0.7054, 0.4394], ["O", 0.8822, 0.901, 0.8294], ["O", 0.9285, 0.9907, 0.731], ["B", 0.2954, 0.0797, 0.3391], ["O", 0.402, 0.5953, 0.3111], ["O", 0.4274, 0.1454, 0.5146], ["O", 0.7363, 0.8944, 0.6794], ["O", 0.5292, 0.064, 0.4327], ["Sm", 0.2529, 0.4965, 0.8243], ["O", 0.244, 0.4828, 0.7384], ["Sm", 0.1179, 0.2382, 0.3099], ["O", 0.2585, 0.1467, 0.7504], ["O", 0.6956, 0.5837, 0.6895], ["Sm", 0.4547, 0.9233, 0.8033], ["B", 0.3468, 0.1201, 0.6234], ["H", 0.1422, 0.1772, 0.203], ["H", 0.818, 0.4047, 0.285], ["H", 0.6598, 0.1921, 0.2828], ["H", 0.864, 0.5435, 0.2572], ["H", 0.1581, 0.8079, 0.8408], ["H", 0.5773, 0.887, 0.9033], ["H", 0.9533, 0.7968, 0.8572], ["H", 0.0036, 0.3448, 0.9095]]}, "structure_after_r2scan": {"lattice_angstrom": [[11.424, 0.0, 0.0], [-5.712, 9.894, 0.0], [0.0, 0.0, 26.485]], "sites_fractional": [["W", 0.2182, 0.6917, 0.0703], ["Se", 0.884, 0.3587, 0.0069], ["Se", 0.8851, 0.3569, 0.1335], ["W", 0.3853, 0.0243, 0.0701], ["Se", 0.0505, 0.691, 0.0075], ["Se", 0.0518, 0.6919, 0.1336], ["W", 0.2176, 0.1917, 0.07], ["Se", 0.8839, 0.856, 0.0066], ["Se", 0.8851, 0.8592, 0.1334], ["W", 0.3852, 0.5247, 0.0703], ["Se", 0.0515, 0.1914, 0.0063], ["Se", 0.0492, 0.1909, 0.1321], ["W", 0.5507, 0.8571, 0.0702], ["Se", 0.2191, 0.5257, 0.007], ["Se", 0.2176, 0.524, 0.133], ["W", 0.5506, 0.3573, 0.0711], ["Se", 0.218, 0.0244, 0.0071], ["Se", 0.2183, 0.0244, 0.1326], ["W", 0.7183, 0.6914, 0.0708], ["Se", 0.3853, 0.3579, 0.0073], ["Se", 0.3836, 0.3577, 0.1336], ["W", 0.8843, 0.0239, 0.0693], ["Se", 0.5526, 0.691, 0.0072], ["Se", 0.551, 0.6912, 0.1336], ["W", 0.718, 0.1914, 0.0701], ["Se", 0.3845, 0.8576, 0.0069], ["Se", 0.3849, 0.8577, 0.1334], ["W", 0.885, 0.5243, 0.071], ["Se", 0.5512, 0.1921, 0.0072], ["Se", 0.5516, 0.1903, 0.1336], ["W", 0.0506, 0.8577, 0.0702], ["Se", 0.7178, 0.5234, 0.0092], ["Se", 0.7181, 0.5245, 0.1342], ["W", 0.0509, 0.358, 0.0696], ["Se", 0.7169, 0.0242, 0.0068], ["Se", 0.7184, 0.0243, 0.1328], ["Sm", 0.0906, 0.0885, 0.7971], ["O", 0.2465, 0.0454, 0.5736], ["O", 0.8287, 0.4973, 0.2785], ["O", 0.2532, 0.1893, 0.3416], ["O", 0.4673, 0.6687, 0.6469], ["O", 0.353, 0.2945, 0.4204], ["Sm", 0.9742, 0.129, 0.6531], ["O", 0.1457, 0.9517, 0.3277], ["O", 0.6271, 0.5016, 0.4145], ["B", 0.2417, 0.765, 0.5726], ["O", 0.6061, 0.7186, 0.5488], ["O", 0.6208, 0.0454, 0.5505], ["O", 0.4897, 0.4861, 0.7549], ["O", 0.585, 0.5103, 0.9105], ["B", 0.257, 0.2619, 0.3851], ["O", 0.1373, 0.2983, 0.7823], ["O", 0.1893, 0.2019, 0.6729], ["Sm", 0.4404, 0.9409, 0.5015], ["O", 0.8754, 0.6686, 0.6453], ["Sm", 0.9967, 0.3668, 0.3892], ["B", 0.0095, 0.9202, 0.3305], ["O", 0.1471, 0.4899, 0.4572], ["B", 0.5079, 0.5866, 0.5448], ["B", 0.7556, 0.1625, 0.3125], ["B", 0.5484, 0.7391, 0.4377], ["O", 0.7671, 0.3544, 0.3984], ["B", 0.7184, 0.1444, 0.5807], ["B", 0.6828, 0.4992, 0.8826], ["O", 0.5456, 0.4963, 0.5247], ["O", 0.1637, 0.3011, 0.3879], ["O", 0.5646, 0.5892, 0.3467], ["O", 0.8881, 0.047, 0.5113], ["B", 0.3121, 0.0339, 0.8558], ["Sm", 0.2835, 0.3992, 0.4798], ["O", 0.9083, 0.792, 0.3319], ["B", 0.9352, 0.6316, 0.8825], ["Sm", 0.0576, 0.6539, 0.4748], ["O", 0.3818, 0.0785, 0.3489], ["Sm", 0.827, 0.5879, 0.3636], ["O", 0.2069, 0.8164, 0.5312], ["O", 0.0017, 0.5608, 0.8886], ["O", 0.4764, 0.7164, 0.8063], ["O", 0.6801, 0.7698, 0.8542], ["O", 0.4483, 0.1884, 0.6199], ["O", 0.682, 0.3406, 0.4816], ["B", 0.2529, 0.5699, 0.3192], ["O", 0.9549, 0.9891, 0.5905], ["O", 0.2486, 0.1062, 0.8514], ["B", 0.5006, 0.6619, 0.3308], ["Sm", 0.9175, 0.4917, 0.6015], ["O", 0.7399, 0.8461, 0.7692], ["O", 0.0345, 0.5865, 0.3774], ["Sm", 0.0294, 0.8271, 0.5899], ["O", 0.8853, 0.1482, 0.4332], ["B", 0.1083, 0.5609, 0.8652], ["O", 0.5751, 0.3477, 0.7267], ["B", 0.4768, 0.5007, 0.8851], ["B", 0.5757, 0.4666, 0.725], ["O", 0.6562, 0.055, 0.3366], ["B", 0.7468, 0.5696, 0.6553], ["Sm", 0.626, 0.2225, 0.6767], ["O", 0.4259, 0.8262, 0.7273], ["O", 0.178, 0.1904, 0.2326], ["O", 0.1369, 0.4536, 0.3137], ["Sm", 0.4635, 0.2753, 0.8051], ["O", 0.4455, 0.0861, 0.8441], ["Sm", 0.6013, 0.8697, 0.6104], ["O", 0.5209, 0.0608, 0.7427], ["O", 0.2219, 0.7884, 0.4104], ["O", 0.857, 0.3793, 0.683], ["O", 0.2463, 0.8945, 0.8624], ["O", 0.0674, 0.4956, 0.5394], ["B", 0.7855, 0.3654, 0.4505], ["O", 0.6565, 0.4222, 0.842], ["B", 0.2943, 0.1328, 0.5299], ["O", 0.7845, 0.1092, 0.6149], ["O", 0.1486, 0.6987, 0.6104], ["O", 0.1148, 0.4421, 0.8767], ["B", 0.1658, 0.6875, 0.3761], ["O", 0.3901, 0.3921, 0.8571], ["B", 0.1272, 0.3639, 0.7403], ["B", 0.9648, 0.3625, 0.6813], ["Sm", 0.4394, 0.9074, 0.3685], ["O", 0.5581, 0.794, 0.3405], ["O", 0.9781, 0.0225, 0.3336], ["Sm", 0.5759, 0.3284, 0.5558], ["O", 0.4784, 0.5937, 0.4291], ["B", 0.2334, 0.1238, 0.6949], ["O", 0.5253, 0.9885, 0.6594], ["O", 0.8106, 0.5831, 0.9019], ["O", 0.4771, 0.8015, 0.4454], ["O", 0.9144, 0.4066, 0.4674], ["B", 0.8112, 0.9164, 0.7257], ["Sm", 0.265, 0.5654, 0.6196], ["O", 0.9046, 0.6312, 0.5409], ["Sm", 0.7832, 0.9687, 0.3752], ["O", 0.9501, 0.8786, 0.5168], ["B", 0.7787, 0.8438, 0.8204], ["O", 0.2403, 0.209, 0.52], ["O", 0.5275, 0.8519, 0.8762], ["O", 0.368, 0.78, 0.5742], ["O", 0.4557, 0.6111, 0.8853], ["O", 0.0407, 0.3883, 0.638], ["O", 0.9987, 0.7554, 0.8598], ["B", 0.5561, 0.5574, 0.3972], ["B", 0.0459, 0.418, 0.4964], ["O", 0.2427, 0.0278, 0.6616], ["O", 0.7341, 0.2722, 0.5834], ["O", 0.2576, 0.6859, 0.3402], ["O", 0.3698, 0.5313, 0.5513], ["Sm", 0.5197, 0.24, 0.4184], ["O", 0.8877, 0.2041, 0.3237], ["O", 0.2027, 0.6455, 0.8331], ["O", 0.0267, 0.2824, 0.5024], ["Sm", 0.7599, 0.6771, 0.4924], ["B", 0.5417, 0.7369, 0.8557], ["Sm", 0.5366, 0.696, 0.7247], ["O", 0.7295, 0.2325, 0.2749], ["B", 0.9314, 0.1583, 0.4814], ["O", 0.9946, 0.2979, 0.7196], ["B", 0.4876, 0.9561, 0.7089], ["B", 0.9354, 0.9777, 0.5391], ["O", 0.687, 0.7985, 0.4349], ["O", 0.6912, 0.4537, 0.6262], ["O", 0.9002, 0.6767, 0.4365], ["O", 0.91, 0.911, 0.8327], ["O", 0.9447, 0.0085, 0.7263], ["B", 0.2627, 0.0697, 0.3389], ["O", 0.3761, 0.5809, 0.3081], ["O", 0.4065, 0.1412, 0.5058], ["O", 0.7336, 0.8882, 0.6833], ["O", 0.5159, 0.0515, 0.4308], ["Sm", 0.2952, 0.5026, 0.8165], ["O", 0.2273, 0.4877, 0.7266], ["Sm", 0.1006, 0.234, 0.2966], ["O", 0.2622, 0.1227, 0.7446], ["O", 0.6692, 0.578, 0.6953], ["Sm", 0.4016, 0.8741, 0.8103], ["B", 0.3171, 0.0903, 0.619], ["H", 0.2163, 0.1534, 0.2099], ["H", 0.8013, 0.4021, 0.2717], ["H", 0.635, 0.1901, 0.2664], ["H", 0.8731, 0.548, 0.2484], ["H", 0.1441, 0.8394, 0.8628], ["H", 0.5716, 0.8903, 0.9078], ["H", 0.9488, 0.8065, 0.8568], ["H", 0.0469, 0.3817, 0.9001]]}, "definitions": "The barrier for holes is the channel's valence edge less the insulator's, and that for electrons is the insulator's conduction edge less the channel's. By our own rule, the glass's valence edge passes over one filled level for every 20 anions, which in oxides usually puts it 0.2 to 0.7 eV under the highest, and with nitrogen can put it further. Its conduction edge passes over up to as many empty levels that are spread over fewer than ten atoms.", "run_times": ["r²SCAN and HSE06 on the channel in our DFT code, 2 runs (3 to 12 atoms): 24 to 45 s each on 16 vCPUs (AMD EPYC, Intel Xeon).", "melt, quench and vibrations of the glass with PET-MAD, 6 runs (115 atoms): 2,542 to 2,805 s each on 4 vCPUs (AMD EPYC).", "r²SCAN relaxation of the glass in our DFT code, 6 runs (115 atoms): 253 to 701 s each on 16 vCPUs (AMD EPYC, Intel Xeon).", "levels of the glass in our DFT code, once with HSE06 and twice with dielectric-dependent PBE0, 6 runs (115 atoms): 222 to 507 s each on 16 vCPUs (AMD EPYC, Intel Xeon).", "melt and quench of the film with PET-MAD, 16 runs (147 atoms): 1,626 to 2,981 s each on 4 vCPUs (AMD EPYC).", "relaxation of the sheet on the film with PET-MAD and D3, 16 runs (183 atoms): 457 to 768 s each on 4 vCPUs (AMD EPYC).", "r²SCAN+rVV10 relaxation of the stack in our DFT code, 16 runs (183 atoms): 88 to 187 s each on 16 vCPUs (AMD EPYC, Intel Xeon)."]}